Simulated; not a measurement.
{"formula": "Ca2Sn", "space_group": "Pnma", "property": "orbital make-up of the electronic states", "method": {"name": "r²SCAN, with Löwdin's projections of the states", "program": "our DFT code", "known_error": "In our tests on 61 crystals, our DFT code and VASP agreed within 0.05 eV on a centre and 1 point on a share nine times in ten, but another choice of orbitals often changes a share by 10 to 60% of itself, and typically moves a centre by 0.1 eV, or by 0.3 for an early metal's d and 0.7 for a metal's p."}, "notes": ["Our DFT code projects the states on free atoms' orbitals, made orthogonal by Löwdin's method, and our own script averages over energy, so counts and shares are approximate.", "A shell's centre is the mean energy of the middle 80% of its filled states, over all its element's atoms, and its marks are the means around their 10% and 90% points. Its count includes its share of the bonds, so a formally empty shell has one too.", "Energies are from the valence-band top, and states are counted down to −17 eV. A shell may have gaps between its marks, so its centre is a mean and needn't be a level. Weight in a distant band can pull a mark far out, and the centre too.", "The shares of the highest filled and the lowest empty state are means over any states that are degenerate with them. Those within 0.3 eV can differ, since a flatter band nearby can outweigh that state.", "The rest of the states lies in shells that aren't named, such as most elements' outer s, or in no orbital, as between the atoms. Most metals' empty p shells aren't projected on, so their neighbours' counts and shares take in part of that weight.", "The empty d shell of Ca is projected on for the shares, and not for the counts.", "The d shell of Ca is wide enough to take in part of the neighbours' states, so its weight in the filled states can be too high.", "These states are calculated without spin–orbit coupling, which would split Sn 5p, and could mix or swap the make-up of the band edges.", "The remaining notes are on the crystal's structure and ground state.", "The ground state's two gaps alone don't show whether spin–orbit coupling has inverted the bands."], "caution": "The crystal's structure or ground state is in some doubt; see the notes after the results.", "structure": {"cell": {"a": 7.927, "b": 5.068, "c": 9.532}, "sites": [["Ca", "4c", 0.0217, 0.25, 0.1838], ["Ca", "4c", 0.1574, 0.25, 0.5714], ["Sn", "4c", 0.2507, 0.25, 0.8922]], "relaxed_in": "r²SCAN", "starting_structure": "a calculated one from the Materials Project"}, "values": {"filled_shells": {"Sn 5s": {"electrons_per_atom": 1.7, "centre_eV": -6.94, "lower_mark_eV": -7.3, "upper_mark_eV": -5.5}, "Sn 5p": {"electrons_per_atom": 4.5, "centre_eV": -1.45, "lower_mark_eV": -2.7, "upper_mark_eV": -0.7}}, "shares_within_0.3_eV_of_the_valence_band_top_percent": {"Sn 5p": 61, "Ca 3d": 35, "Sn 5s": 1, "the rest": 3}, "shares_within_0.3_eV_of_the_conduction_band_bottom_percent": {"Ca 3d": 68, "Sn 5p": 5, "the rest": 26}, "shares_of_the_highest_filled_state_percent": {"Sn 5p": 62, "Ca 3d": 36, "the rest": 2}, "shares_of_the_lowest_empty_state_percent": {"Ca 3d": 75, "Sn 5p": 1, "the rest": 24}}, "ground_state": {"method": "r²SCAN", "program": "our DFT code", "energy_above_hull_meV_per_atom": 0, "magnetic_order": "none"}, "notes_on_the_results": {"notes": ["The remaining notes are on the crystal's structure and ground state.", "In r²SCAN, a gap as narrow as this crystal's is often half the real one, or less."]}, "run_times": {"this_property": ["Our DFT code, r²SCAN single point with density of states, 2 runs (12 atoms, 72 k-points, 462-point k-mesh for the density of states): 22 to 25 s each on 16 vCPUs (AMD EPYC).", "Of these, the runs added for the analysis of the shells used 6.7 vCPU-minutes.", "Of these, the runs added for the analysis of the band edges used 5.9 vCPU-minutes."]}}